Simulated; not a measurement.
{"formula": "V2MoB2", "space_group": "P4/mbm", "property": "Bader charges", "method": {"name": "r²SCAN, with Bader's analysis of the density", "program": "our DFT code", "known_error": "In our tests on over 100 crystals, our DFT code's and VASP's mean charges of an element differed by 0.01 e in the median, and by about 0.3 e at most, in perchlorates, where our DFT code's match a calculation with all the electrons."}, "notes": ["A Bader charge is not an oxidation state: in a salt it's usually smaller, and in an alloy it also counts how the atoms share the space.", "Our own script averages the atoms' charges, and gives any maximum of the density on a bond between two like atoms of a non-metal or metalloid to those atoms.", "Electrons between the atoms, as in an electride, count as an atom's unless the density has a maximum there."], "structure": {"cell": {"a": 5.834, "c": 3.042}, "sites": [["V", "4g", 0.1764, 0.6764, 0], ["Mo", "2b", 0, 0, 0.5], ["B", "4h", 0.3904, 0.8904, 0.5]], "relaxed_in": "r²SCAN", "starting_structure": "a calculated one from the Alexandria database"}, "values": {"mean_charges_e": {"V": 1.13, "Mo": 0.07, "B": -1.16}, "mean_basin_volumes_Å3": {"V": 8.8, "Mo": 14.4, "B": 9.9}}, "ground_state": {"method": "r²SCAN", "program": "our DFT code", "energy_above_hull_meV_per_atom": 58, "magnetic_order": "none"}, "run_times": {"this_property": ["Our DFT code, r²SCAN single point with Bader charges (10 atoms, 792 k-points): 25 s on 4 vCPUs (AMD EPYC)."]}}